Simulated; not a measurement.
{"formula": "C7H10N6O8S", "space_group": "P-1", "property": "electric field gradients and quadrupole couplings", "method": {"name": "r²SCAN+rVV10", "program": "dft", "known_error": "In our tests on 74 crystals, 83 quadrupole couplings of various elements lay typically 10% from the measured ones, and within 25% four times in five, though small ones can be far off."}, "notes": ["The gradients are for atoms at rest. Vzz is the tensor's principal value of largest size. A coupling is the size of eQVzz/h, for the isotope's tabulated quadrupole moment Q (Stone, IAEA, INDC(NDS)-0833, 2021). A site's number counts its element's sites in the structure's order.", "Our tests had no ²H, and no ¹⁴N in a molecule. Where water or a CH₃, NH₃ or NH₄ group turns, a measured coupling is an average, and can be far smaller."], "caution": "Some of these results are doubtful; see the notes after them.", "structure": {"cell": {"a": 6.876, "b": 9.791, "c": 9.958, "alpha": 94.56, "beta": 102.69, "gamma": 110.07}, "sites": [["C", "2i", -0.0033, 0.0122, 0.2172], ["C", "2i", 0.0057, 0.2254, 0.7272], ["C", "2i", 0.0736, 0.1403, 0.8179], ["C", "2i", 0.1364, 0.8437, 0.4002], ["C", "2i", 0.1392, 0.0813, 0.3451], ["C", "2i", 0.2241, 0.0031, 0.4461], ["C", "2i", 0.3767, 0.7987, 0.1285], ["H", "2i", 0.0624, 0.9233, 0.853], ["H", "2i", 0.0707, 0.3446, 0.7544], ["H", "2i", 0.2635, 0.5349, 0.0961], ["H", "2i", 0.2435, 0.534, 0.2618], ["H", "2i", 0.3036, 0.5631, 0.6344], ["H", "2i", 0.3475, 0.6199, 0.7923], ["H", "2i", 0.4168, 1.008, 0.1016], ["H", "2i", 0.4657, 0.5196, 0.2247], ["H", "2i", 0.4414, 0.0085, 0.7352], ["H", "2i", 0.4696, 0.2279, 0.6752], ["O", "2i", 0.1639, 0.3041, 0.279], ["O", "2i", 0.1912, 0.6291, 0.4416], ["O", "2i", 0.2556, 0.795, 0.6189], ["O", "2i", 0.2634, 0.1371, 0.0373], ["O", "2i", 0.3026, 0.349, 0.9732], ["O", "2i", 0.2947, 0.3046, 0.4974], ["O", "2i", 0.34, 0.5384, 0.7266], ["O", "2i", 0.3637, 0.0643, 0.5575], ["N", "2i", 0.199, 0.7515, 0.4922], ["N", "2i", 0.2047, 0.2398, 0.3763], ["N", "2i", 0.2225, 0.2134, 0.9508], ["N", "2i", 0.3479, 0.5679, 0.2006], ["N", "2i", 0.4455, 0.7221, 0.2236], ["N", "2i", 0.4647, 0.9446, 0.1662], ["S", "2i", 0.1991, 0.7144, 0.9728]], "relaxed_in": "r²SCAN+rVV10", "starting_structure": "a measured one from the Crystallography Open Database"}, "values": {"sites": {"C1": {"Vzz_1e21_V_per_m2": 4.38, "asymmetry": 0.3}, "C2": {"Vzz_1e21_V_per_m2": 4.25, "asymmetry": 0.29}, "C3": {"Vzz_1e21_V_per_m2": 2.65, "asymmetry": 0.64}, "C4": {"Vzz_1e21_V_per_m2": 2.88, "asymmetry": 0.51}, "C5": {"Vzz_1e21_V_per_m2": 2.78, "asymmetry": 0.5}, "C6": {"Vzz_1e21_V_per_m2": 3.16, "asymmetry": 0.17}, "C7": {"Vzz_1e21_V_per_m2": 2.83, "asymmetry": 0.67}, "H1": {"Vzz_1e21_V_per_m2": 2.68, "asymmetry": 0.02, "isotope": "2H", "quadrupole_coupling_size_MHz": 0.185, "highest_NQR_line_MHz": 0.14}, "H2": {"Vzz_1e21_V_per_m2": 2.69, "asymmetry": 0.04, "isotope": "2H", "quadrupole_coupling_size_MHz": 0.186, "highest_NQR_line_MHz": 0.141}, "H3": {"Vzz_1e21_V_per_m2": 2.68, "asymmetry": 0.09, "isotope": "2H", "quadrupole_coupling_size_MHz": 0.186, "highest_NQR_line_MHz": 0.143}, "H4": {"Vzz_1e21_V_per_m2": 2.98, "asymmetry": 0.05, "isotope": "2H", "quadrupole_coupling_size_MHz": 0.206, "highest_NQR_line_MHz": 0.157}, "H5": {"Vzz_1e21_V_per_m2": 3.99, "asymmetry": 0.11, "isotope": "2H", "quadrupole_coupling_size_MHz": 0.276, "highest_NQR_line_MHz": 0.214}, "H6": {"Vzz_1e21_V_per_m2": 4.01, "asymmetry": 0.11, "isotope": "2H", "quadrupole_coupling_size_MHz": 0.277, "highest_NQR_line_MHz": 0.215}, "H7": {"Vzz_1e21_V_per_m2": 3.54, "asymmetry": 0.15, "isotope": "2H", "quadrupole_coupling_size_MHz": 0.245, "highest_NQR_line_MHz": 0.193}, "H8": {"Vzz_1e21_V_per_m2": 1.76, "asymmetry": 0.08, "isotope": "2H", "quadrupole_coupling_size_MHz": 0.121, "highest_NQR_line_MHz": 0.094}, "H9": {"Vzz_1e21_V_per_m2": 3.15, "asymmetry": 0.18, "isotope": "2H", "quadrupole_coupling_size_MHz": 0.217, "highest_NQR_line_MHz": 0.173}, "H10": {"Vzz_1e21_V_per_m2": 2.68, "asymmetry": 0.26, "isotope": "2H", "quadrupole_coupling_size_MHz": 0.186, "highest_NQR_line_MHz": 0.151}, "O1": {"Vzz_1e21_V_per_m2": -21.5, "asymmetry": 0.77, "isotope": "17O", "quadrupole_coupling_size_MHz": 13.3, "highest_NQR_line_MHz": 3.65}, "O2": {"Vzz_1e21_V_per_m2": -20.5, "asymmetry": 0.88, "isotope": "17O", "quadrupole_coupling_size_MHz": 12.7, "highest_NQR_line_MHz": 3.43}, "O3": {"Vzz_1e21_V_per_m2": -22.3, "asymmetry": 0.68, "isotope": "17O", "quadrupole_coupling_size_MHz": 13.8, "highest_NQR_line_MHz": 3.86}, "O4": {"Vzz_1e21_V_per_m2": -21.7, "asymmetry": 0.76, "isotope": "17O", "quadrupole_coupling_size_MHz": 13.4, "highest_NQR_line_MHz": 3.7}, "O5": {"Vzz_1e21_V_per_m2": -21.9, "asymmetry": 0.74, "isotope": "17O", "quadrupole_coupling_size_MHz": 13.6, "highest_NQR_line_MHz": 3.75}, "O6": {"Vzz_1e21_V_per_m2": -22.6, "asymmetry": 0.69, "isotope": "17O", "quadrupole_coupling_size_MHz": 14.0, "highest_NQR_line_MHz": 3.9}, "O7": {"Vzz_1e21_V_per_m2": -14.6, "asymmetry": 0.81, "isotope": "17O", "quadrupole_coupling_size_MHz": 9.01, "highest_NQR_line_MHz": 2.46}, "O8": {"Vzz_1e21_V_per_m2": -15.6, "asymmetry": 0.37, "isotope": "17O", "quadrupole_coupling_size_MHz": 9.64, "highest_NQR_line_MHz": 2.82}, "N1": {"Vzz_1e21_V_per_m2": -2.19, "asymmetry": 0.41, "Vzz_axis": "at 58° to its shortest bond (to O)", "isotope": "14N", "quadrupole_coupling_size_MHz": 1.08, "highest_NQR_line_MHz": 0.923}, "N2": {"Vzz_1e21_V_per_m2": -1.99, "asymmetry": 0.4, "Vzz_axis": "at 61° to its shortest bond (to O)", "isotope": "14N", "quadrupole_coupling_size_MHz": 0.985, "highest_NQR_line_MHz": 0.836}, "N3": {"Vzz_1e21_V_per_m2": -2.16, "asymmetry": 0.46, "Vzz_axis": "at 60° to its shortest bond (to O)", "isotope": "14N", "quadrupole_coupling_size_MHz": 1.07, "highest_NQR_line_MHz": 0.922}, "N4": {"Vzz_1e21_V_per_m2": 7.11, "asymmetry": 0.27, "Vzz_axis": "towards a neighbouring N", "isotope": "14N", "quadrupole_coupling_size_MHz": 3.52, "highest_NQR_line_MHz": 2.88}, "N5": {"Vzz_1e21_V_per_m2": -12.0, "asymmetry": 0.76, "Vzz_axis": "at 81° to the line to its nearest atom, an H", "isotope": "14N", "quadrupole_coupling_size_MHz": 5.95, "highest_NQR_line_MHz": 5.59}, "N6": {"Vzz_1e21_V_per_m2": -6.96, "asymmetry": 0.45, "Vzz_axis": "at 86° to the line to its nearest atom, an H", "isotope": "14N", "quadrupole_coupling_size_MHz": 3.44, "highest_NQR_line_MHz": 2.97}, "S": {"Vzz_1e21_V_per_m2": 21.3, "asymmetry": 0.52, "isotope": "33S", "quadrupole_coupling_size_MHz": 35.8, "highest_NQR_line_MHz": 18.7}}}, "ground_state": {"method": "r²SCAN+rVV10", "program": "dft", "energy_above_hull_meV_per_atom": 467, "magnetic_order": "none"}, "notes_on_the_results": {"notes": ["By Löwdin's projections, N4's p orbital along the axis of Vzz holds 1.09 electrons, and the two across it 1.43 each on average; N5's p orbital along the axis of Vzz holds 1.68 electrons, and the two across it 1.15 each on average; N6's p orbital along the axis of Vzz holds 1.63 electrons, and the two across it 1.29 each on average. These counts move charge from anions to cations, so they compare only between sites with like neighbours, and to about 0.03 electron. In our tests such counts followed large changes of a gradient, but not always those of about 10%.", "Where the asymmetry is near 1, Vzz's sign and axis say little.", "The remaining notes are on the crystal's structure and ground state.", "Its volume ends 7% smaller than in the measured structure from which it began. The calculation leaves out thermal and zero-point expansion.", "In our tests on crystals of molecules, so narrow a gap in r²SCAN+rVV10 was typically 25 to 40% narrower than HSE06's, which may itself be too narrow."]}, "run_times": {"this_property": ["r²SCAN+rVV10 single point with electric field gradients (64 atoms, 72 k-points): 35 s on 16 vCPUs (Intel Xeon).", "r²SCAN+rVV10 single point (64 atoms, 72 k-points): 84 s on 16 vCPUs (Intel Xeon).", "Together these used 32 vCPU-minutes."]}}